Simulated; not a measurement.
{"formula": "BaIn2O4", "space_group": "P2_1/c", "property": "an insulator's quasiparticle gap, as photoemission measures it", "method": {"name": "G₀W₀, starting from the crystal as relaxed in r²SCAN", "program": "dft", "settings": {"start": "HSE06"}, "as_run": ["G₀W₀ from HSE06, by the DFT code, on the structure that r²SCAN relaxed in the DFT code, with the screening's full dependence on frequency and without spin–orbit coupling or phonons."], "by_quantity": ["band gap, least direct gap: G₀W₀ from HSE06"], "in_general": "One step of many-body perturbation theory corrects a starting functional's band edges for screened exchange and correlation. Excitons, phonons and spin–orbit coupling, which usually lower absorption edges, are left out. Started from r²SCAN it averaged 0.1 eV above 24 simple solids' measured gaps, and started from HSE06 0.3, scattering by 0.2. From r²SCAN, shallow filled d levels left gaps too narrow, by 1.4 eV in CuCl and 0.5 in ZnO, probably partly because our basis is incomplete. The DFT code calculates the quasiparticle levels. Our own scripts extrapolate them in plane waves and k-points, interpolate the corrections onto the crystal's denser bands, and for heavy atoms may estimate spin–orbit coupling from its effect in r²SCAN."}, "notes": ["G₀W₀ from HSE06, by the DFT code, on the structure that r²SCAN relaxed in the DFT code, with the screening's full dependence on frequency and without spin–orbit coupling or phonons."], "caution": "Some of these results are doubtful; see the notes after them.", "structure": {"cell": {"a": 10.424, "b": 5.847, "c": 14.478, "beta": 110.06}, "sites": [["Ba", "4e", 0.0799, 0.2438, 0.4384], ["Ba", "4e", 0.2461, 0.7436, 0.3092], ["In", "4e", 0.0821, 0.2433, 0.1864], ["In", "4e", 0.2729, 0.7496, 0.5701], ["In", "4e", 0.3784, 0.2457, 0.6929], ["In", "4e", 0.4445, 0.2462, 0.4462], ["O", "4e", 0.0089, 0.0175, 0.2677], ["O", "4e", 0.0914, 0.6948, 0.4463], ["O", "4e", 0.1881, 0.0419, 0.6149], ["O", "4e", 0.2155, 0.5069, 0.6543], ["O", "4e", 0.2833, 0.2025, 0.8168], ["O", "4e", 0.367, 0.5755, 0.9803], ["O", "4e", 0.419, 0.0523, 0.065], ["O", "4e", 0.4614, 0.5958, 0.1917]], "relaxed_in": "r²SCAN", "starting_structure": "a calculated one from the Materials Project"}, "values": {"band_gap_by_G₀W₀_from_HSE06_in_eV": 3.49, "least_direct_gap_by_G₀W₀_from_HSE06_in_eV": 3.49, "excess_of_the_least_direct_gap_over_the_band_gap_by_G₀W₀_from_HSE06_in_eV": 0}, "notes_on_the_results": {"notes": ["Band gap by G₀W₀: 3.49 eV, direct, at Γ. Other k-points, in another valley or along a flat band, lie so near an edge in energy that whether the gap is direct is too close to tell. Taken at face value, the valence band is about as high at the zone-boundary point k = (0.5, 0, 0) as at Γ. Here k is in the reciprocal axes of the conventional cell.", "In HSE06, G₀W₀'s two edge states lie 2.71 eV apart. With bare exact exchange in place of HSE06's exchange and correlation they would lie 10.3 eV apart, so screening takes back 6.8 eV. The quasiparticles' weights Z are 0.79 at the top and 0.85 at the bottom.", "Convergence: 9 k-points, with the screening and the empty bands cut off at 100 eV, give an unconverged 3.09 eV. Extrapolating the mesh, from 4 and 9 points, changes that by −0.01 eV. Extrapolating the basis, by runs with harder PAW files and cutoffs of up to 260 eV on a coarser mesh, from r²SCAN, and by a remainder that is fitted to higher cutoffs in small cells, changes it by +0.41 eV. The numerical error is about ±0.08 eV, mostly from the basis.", "Spin–orbit coupling changes r²SCAN's gap by under 0.02 eV."], "on_the_method": {"caveats": ["The numerical error is about ±0.08 eV, mostly from the basis."], "uncertainty_of_the_calculation": {"band gap": "0.08 eV"}}}, "run_times": {"this_calculation": ["G₀W₀@HSE06 quasiparticle energies with their ground state, 2 runs (56 atoms, 2,122 bands, 100 eV screening cutoff): 1.9 min (4 k-points) and 2.7 min (9 k-points) on 60 vCPUs (AMD EPYC).", "G₀W₀@r²SCAN quasiparticle energies with their ground state, 2 runs (56 atoms, 2 k-points): 76 s (2,329 bands, 105 eV screening cutoff) and 95 s (2,122 bands, 100 eV screening cutoff) on 16 vCPUs.", "G₀W₀@r²SCAN quasiparticle energies with their ground state, 2 runs (56 atoms, 2 k-points): 5.9 min (4,293 bands, 165 eV screening cutoff) and 9.7 min (8,194 bands, 260 eV screening cutoff) on 60 vCPUs (AMD EPYC).", "r²SCAN single point with band energies (56 atoms, 12 k-points, bands at 4 k-points): 11 s on 16 vCPUs (AMD EPYC).", "r²SCAN+SOC single point with band energies (56 atoms, 12 k-points, with a search for the band edges over many further k-points): 1.9 min on 16 vCPUs (Intel Xeon).", "Together these used 22 vCPU-hours."]}}